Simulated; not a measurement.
{"formula": "SrAg2InGa", "space_group": "Imm2", "property": "plasma frequency and Fermi velocity", "method": {"name": "r²SCAN", "program": "The DFT code and BoltzTraP2 26.3.1", "known_error": "In our tests on 28 metals, its plasma frequencies missed the measured ones by 13% in the median and were mostly too high, most of all in the magnets Fe and FeSn, at 1.7 and 2.6 times the measured."}, "notes": ["BoltzTraP2 interpolated the bands from 724 irreducible k-points. The sums over the Fermi surface are at 300 K, without spin–orbit coupling. The plasma frequency is Drude's, unscreened. All electrons are taken to have one mean free path λ, which isn't calculated. Correlations that make electrons heavier are left out."], "structure": {"cell": {"a": 4.51, "b": 4.599, "c": 11.389}, "sites": [["Sr", "2a", 0, 0, 0], ["Ag", "2a", 0, 0, 0.3888], ["Ag", "2b", 0, 0.5, 0.7323], ["In", "2b", 0, 0.5, 0.2498], ["Ga", "2a", 0, 0, 0.6139]], "relaxed_in": "r²SCAN", "starting_structure": "a calculated one from the Alexandria database"}, "values": {"plasma_frequency_eV": 5.13, "rms_fermi_velocity_1e5_m_per_s": 7.88, "resistivity_times_mean_free_path_1e-16_ohm_m2": 16.0, "lowest_plasma_frequency_eV": 4.79, "highest_plasma_frequency_eV": 5.35, "resistivity_times_mean_free_path_along_best_axis_1e-16_ohm_m2": 15.2, "resistivity_times_mean_free_path_along_worst_axis_1e-16_ohm_m2": 17.1}, "ground_state": {"method": "r²SCAN", "program": "dft", "energy_above_hull_meV_per_atom": 27, "magnetic_order": "none"}, "notes_on_the_results": {"notes": ["The plasma frequency is 5.35 eV along c, 5.24 along b and 4.79 along a, with a root mean square of 5.13. On their own k-mesh, these sums have 0.38 states per eV and atom at the Fermi level.", "The resistivity times λ is 15.2 × 10⁻¹⁶ Ω m² along b, 16.0 along c and 17.1 along a, with a harmonic mean of 16.0."]}, "run_times": {"this_property": ["r²SCAN single point with band energies, 4 runs (5 atoms, 432 k-points): from 25 s (bands at 110 k-points) to 46 s (bands at 320 k-points) on 4 vCPUs (AMD EPYC), summing to 2.5 min.", "r²SCAN single point with band energies (5 atoms, 432 k-points, bands at 724 k-points): 13 s on 16 vCPUs (AMD EPYC).", "BoltzTraP2, band interpolation and Boltzmann transport, 3 runs (5 atoms, 4 bands): from 8 s (110 irreducible k-points) to 11 s (724 irreducible k-points) on 4 vCPUs (AMD EPYC), summing to 27 s.", "Together these used 15 vCPU-minutes."]}}